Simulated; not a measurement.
{"formula": "Cs3Np2OCl10", "space_group": "I4/mmm", "property": "refractive index and optical absorption", "method": {"name": "r²SCAN+rVV10 by independent particles, moved to HSE06's gap, without excitons, local fields, phonons or spin–orbit coupling", "program": "dft", "known_error": "We have no test on magnets, and in our tests on 54 other crystals with direct gaps over 1.2 eV, it missed the refractive index measured below the gap by 3% on average."}, "notes": ["Spin–orbit coupling, which is left out, splits a partly filled f shell, and may change the gap and this spectrum markedly.", "The onsets share the error of HSE06's gap. We have no test on such magnets, and in our tests on four magnetic dioxides of actinides HSE06 missed the measured gap by 0.3 eV on average.", "The remaining notes are on the crystal's structure and ground state.", "A partly filled 5f shell has several states in r²SCAN, and a calculation can end in one that is up to 0.1 eV per atom above the lowest, with another gap and another ranking of the magnetic orders.", "The ground state's moments on neptunium are the spins alone, without the orbital moments that spin–orbit coupling brings. The real moments on neptunium, and their order, may be quite different, or they may vanish.", "r²SCAN puts the filled 5f levels of neptunium too high and the empty ones too low, so the real gap may be much wider than r²SCAN's, as it was by 1.5 to 2 eV in our tests of three dioxides.", "r²SCAN+rVV10 can choose the wrong magnetic order, or give one to a crystal that really has none."], "caution": "Some of these results are doubtful; see the notes after them.", "structure": {"cell": {"a": 7.593, "c": 18.381}, "sites": [["Cs", "2a", 0, 0, 0], ["Cs", "4d", 0, 0.5, 0.25], ["Np", "4e", 0, 0, 0.3893], ["O", "2b", 0, 0, 0.5], ["Cl", "4e", 0, 0, 0.2489], ["Cl", "16m", 0.2413, 0.2413, 0.3835]], "relaxed_in": "r²SCAN+rVV10", "starting_structure": "a guess, made by putting other elements into another crystal's structure, and relaxing or resizing it with learned potentials"}, "values": {"refractive_index_at_long_wavelengths": 2.0, "electronic_permittivity": 4.01, "refractive_index_at_589_nm": 1.79, "refractive_index_at_589_nm_by_polarisation": {"across c": 1.86, "along c": 1.63}, "birefringence_at_long_wavelengths": 0.611, "birefringence_at_589_nm": 0.267, "abbe_number": null, "onset_of_direct_absorption_at_1_per_μm_eV": 1.13, "onset_above_band_gap_eV": 0.01, "onset_of_direct_absorption_at_10_per_μm_eV": 1.13, "direct_absorption_at_589_nm_per_μm": 0.018, "efficiency_of_an_ideal_solar_cell_0.5_μm_thick_by_direct_absorption_percent": 13.6}, "ground_state": {"method": "r²SCAN+rVV10", "program": "dft", "energy_above_hull_meV_per_atom": 33, "magnetic_order": "antiferromagnetic"}, "notes_on_the_results": {"notes": ["Every transition is moved up by 0.72 eV, which makes the least direct gap 1.13 eV, as in HSE06. That is also its band gap.", "The transition across r²SCAN+rVV10's least direct gap is weak: its Kane energy 2|p|²/m is 0.07 eV, as a mean over polarisations (0.00 across c and 0.20 along c). No transition at that point up to 3.0 eV higher has a mean Kane energy of 1 eV. But absorption is strong just above that gap, so the transition across the least direct gap doesn't describe the edge.", "Some polarisation reaches 1 per μm at 1.13 eV, and at 1.28 eV all of them do, a spread of 0.15 eV. By axis, it is first reached at 2.27 eV across c and 1.13 eV along c.", "Up to 8 eV, the mean ε₂, smoothed by 0.1 eV, has peaks of 0.35 at 2.7 eV, 0.82 at 3.8 eV and 2.9 at 5.7 eV.", "Light of 589 nm lies above the direct gap, so the index there is the real part of a complex one, which we haven't tested and which can change fast with the wavelength. The mean index rises by 0.0896 from 656 to 486 nm, for an Abbe number of 8.8, which doesn't count, since the crystal absorbs at or near those wavelengths.", "Sunlight (AM1.5G) offers 43.4 mA/cm² above the band gap of 1.13 eV, of which a film 500 nm thick on a mirror, with no reflection at its front, absorbs 18.1. With only the radiative loss of a perfect absorber with that gap, a film's efficiency would be 13.6%. That is as uncertain as the absorption near the edge.", "The shift exceeds the gap that it corrects, so the strength of the absorption near the edge is uncertain. Where that absorption is strong, the index is uncertain too, even at long wavelengths. In a magnet one shift for all transitions is crude, and those within an ion's own shell, which colour many such crystals, are missing. Its magnetic order, with its orbitals, has less symmetry than the given structure, and so adds to any difference between polarisations. Domains, or warmth, would average that part out. With Np, spin–orbit coupling could lower the edge by anything from almost nothing to about 1.2 eV, and no value from this spectrum is corrected for that. If p, d or f levels of Np form a band edge, spin–orbit coupling mixes them, which can brighten a weak or forbidden transition, though not one that parity forbids, and can shrink the spread between polarisations. r²SCAN+rVV10 misplaces the f levels of Np, so the transitions from or to them are unreliable.", "The order of its spins splits polarisations that the given structure makes alike, so the spread of the onsets is unsure, and the birefringence may owe something to that order.", "The remaining notes are on the crystal's structure and ground state.", "A distortion to a lower symmetry strains the crystal by up to 0.5% and shifts atoms by up to 0.05 Å, which is averaged out in the structure that is given.", "The ground state's band edges weren't searched for again with spin–orbit coupling, so its gap with that may be too wide."]}, "run_times": {"this_property": ["HSE06 single point with band energies, 2 runs (32 atoms, 6 k-points, bands at 9 k-points, spin-polarised): 25 to 49 min each on 32 vCPUs (Intel Xeon).", "PBEsol+U single point, 2 runs (32 atoms, 4 k-points, spin-polarised): 39 s to 13 min each on 4 vCPUs (Intel Xeon).", "PBEsol+U search for the lowest filling of the orbitals (32 atoms, 4 k-points, spin-polarised, light settings): 15 min on 4 vCPUs (Intel Xeon).", "r²SCAN+rVV10 single point with independent-particle optics, with its SCF unconverged (32 atoms, 40 k-points, 229 empty bands, spin-polarised): 35 min on 16 vCPUs (Intel Xeon).", "r²SCAN+rVV10 single point with independent-particle optics, 2 runs (32 atoms, 40 k-points, spin-polarised): 26 min (1 k-point for the optics, 90 empty bands) and 85 min (229 empty bands, k·p interpolation between the k-points) on 32 vCPUs (Intel Xeon).", "Together these used 109 vCPU-hours."]}}